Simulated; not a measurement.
{"formula": "Cs2PuBr4Cl2", "space_group": "C2/m", "property": "Bader charges", "method": {"name": "r²SCAN+U (U = 1 eV on Pu), with Bader's analysis of the density", "program": "our DFT code", "known_error": "In our tests on over 100 crystals, our DFT code's and VASP's mean charges of an element differed by 0.01 e in the median, and by about 0.3 e at most, in perchlorates, where our DFT code's match a calculation with all the electrons."}, "notes": ["A Bader charge is not an oxidation state: in a salt it's usually smaller, and in an alloy it also counts how the atoms share the space.", "Our own script averages the atoms' charges, and gives any maximum of the density on a bond between two like atoms of a non-metal or metalloid to those atoms.", "The values leave out spin–orbit coupling.", "The remaining notes are on the crystal's structure and ground state.", "r²SCAN+U can choose the wrong magnetic order, or give one to a crystal that really has none."], "caution": "The crystal's structure or ground state is in some doubt; see the notes after the results.", "structure": {"cell": {"a": 13.438, "b": 7.773, "c": 6.321, "beta": 91.11}, "sites": [["Cs", "4i", 0.3306, 0, 0.7418], ["Pu", "2a", 0, 0, 0], ["Br", "8j", 0.0884, 0.2522, 0.7581], ["Cl", "4i", 0.1628, 0, 0.2281]], "relaxed_in": "r²SCAN+U (U = 1 eV on Pu)", "starting_structure": "a calculated one from the Alexandria database"}, "values": {"mean_charges_e": {"Cs": 0.88, "Pu": 2.17, "Br": -0.64, "Cl": -0.68}, "mean_basin_volumes_Å3": {"Cs": 39.9, "Pu": 18.7, "Br": 40.3, "Cl": 34.8}}, "ground_state": {"method": "r²SCAN+U", "program": "our DFT code", "energy_above_hull_meV_per_atom": 8, "magnetic_order": "antiferromagnetic"}, "notes_on_the_results": {"notes": ["The remaining notes are on the crystal's structure and ground state.", "The ground state's moments on plutonium are the spins alone, without the orbital moments that spin–orbit coupling brings. The real moments on plutonium, and their order, may be quite different, or they may vanish."]}, "run_times": {"this_property": ["Our DFT code, r²SCAN+U single point with Bader charges (18 atoms, 72 k-points, spin-polarised): 79 s on 16 vCPUs (Intel Xeon)."]}}